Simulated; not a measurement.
{"formula": "KZr2(PO4)3", "space_group": "R-3c", "property": "electric field gradients and quadrupole couplings", "method": {"name": "r²SCAN", "program": "dft", "known_error": "In our tests on 74 crystals, 83 quadrupole couplings of various elements lay typically 10% from the measured ones, and within 25% four times in five, though small ones can be far off."}, "notes": ["The gradients are for atoms at rest. Vzz is the tensor's principal value of largest size. A coupling is the size of eQVzz/h, for the isotope's tabulated quadrupole moment Q (Stone, IAEA, INDC(NDS)-0833, 2021). A site's number counts its element's sites in the structure's order.", "The remaining notes are on the crystal's structure and ground state.", "The gap in r²SCAN is typically 20 to 30% too narrow, by our tests."], "values": {"sites": {"K": {"Vzz_1e21_V_per_m2": -2.83, "asymmetry": 0.0, "Vzz_axis": "along c", "isotope": "39K", "quadrupole_coupling_size_MHz": 4.12, "highest_NQR_line_MHz": 2.06}, "Zr": {"Vzz_1e21_V_per_m2": -1.82, "asymmetry": 0.0, "isotope": "91Zr", "quadrupole_coupling_size_MHz": 7.73, "highest_NQR_line_MHz": 2.32}, "P": {"Vzz_1e21_V_per_m2": 0.39, "asymmetry": 0.71}, "O1": {"Vzz_1e21_V_per_m2": 9.21, "asymmetry": 0.1, "isotope": "17O", "quadrupole_coupling_size_MHz": 5.7, "highest_NQR_line_MHz": 1.71}, "O2": {"Vzz_1e21_V_per_m2": 9.1, "asymmetry": 0.06, "isotope": "17O", "quadrupole_coupling_size_MHz": 5.63, "highest_NQR_line_MHz": 1.69}}}, "structure": {"cell": {"a": 8.78, "c": 23.976}, "sites": [["K", "6b", 0, 0, 0], ["Zr", "12c", 0, 0, 0.1492], ["P", "18e", 0.2872, 0, 0.25], ["O", "36f", 0.0256, 0.1987, 0.9045], ["O", "36f", 0.0413, 0.2098, 0.1988]], "relaxed_in": "r²SCAN", "starting_structure": "a measured one from the Crystallography Open Database"}, "ground_state": {"method": "r²SCAN", "program": "dft", "energy_above_hull_meV_per_atom": 0, "magnetic_order": "none"}, "run_times": {"this_property": ["r²SCAN single point with electric field gradients (36 atoms, 108 k-points): 8 s on 16 vCPUs (AMD EPYC)."]}}